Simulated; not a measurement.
{"material": "amorphous Ge₃₄Te₄₂Se₂₄", "family": "selector and phase-change alloys", "design": {"base": "Te", "second": "Ge", "second_percent": 34, "third": "Se", "third_percent": 24, "fourth": null, "fourth_percent": 0}, "nominal_atomic_percent": {"Ge": 34.0, "Se": 24.0, "Te": 42.0}, "method": "One cell of this glass, which learned potentials quenched from the melt and DFT then relaxed. One cell's values scatter about the glass's. The melts were cooled under a load, which was chosen to bring six trial glasses near their measured densities. So fast a quench leaves more disorder than a real glass has, and the composition may really crystallise or unmix. VASP then calculated the cells in r²SCAN+rVV10 at one k-point, without spin. A cell counts as relaxed if no force is over 0.15 eV/Å. A learned potential proposes how the ions follow a strain or a field, and directions in which it slides are pinned. That can leave one cell's modulus a fifth too high. The moduli are Voigt's averages, an upper bound. Neighbours are counted within 0.4 Å of the sum of their covalent radii but not across four-membered rings, and their means are over the atoms. The mean bond length averages each kind of bond's median. The formation energy is from the elements' crystals and molecules, whose runs had their own cutoff and k-meshes, with no correction. The electrons' responses are plain r²SCAN's. The spectrum is of independent electrons on a finer mesh, with the empty bands raised by HSE06's shift. Tauc's line is fitted where α is 100,000 to 400,000 per cm. The index is at 1550 nm, from that spectrum alone. The index leaves out the defects' absorption, below the Tauc gap or under 0.25 eV in r²SCAN. A nearly gapless cell's index can be a fifth from the others'.", "check_against_measurements": {"summary": "Against measurements on chalcogenide films and glasses, this method's mean error, and its root-mean-square error in a change, were: density 3% low and 4% (32 cases, and 1 with no value); Young's modulus 14% low and 20% (32 cases); index 7% high and 11% (18 cases); dielectric constant κ 4% high and 24% (8 cases, and 2 with no value); Tauc gap 22% low and 29% (27 cases). Over amorphous materials of all sorts, they were 1% high and 2% for 50 bond lengths, and 1% high and 13% for 53 coordination numbers. Between like materials the Tauc gap did no better than predicting no change. There were too few cases to judge dielectric constant κ. No formation energy or thermal conductivity was compared.", "properties": {"density": {"bar": "met", "least_change_taken_as_resolved": "10%"}, "Young's modulus": {"bar": "missed, with an error in a change of 20%, against a bar of 13% and 44% for predicting no change", "least_change_taken_as_resolved": "22%"}, "refractive index": {"bar": "missed, with an error in a change of 11%, against a bar of 3.5% and 22% for predicting no change", "least_change_taken_as_resolved": "13%"}, "mean bond length": {"bar": "missed, with an error in a change of 2.7% among films, against a bar of 2% and 22% for predicting no change", "least_change_taken_as_resolved": "4%"}, "mean coordination number": {"bar": "missed, with an error in a change of 13% (15% among films), against a bar of 10% and 69% for predicting no change", "least_change_taken_as_resolved": "17%"}}, "failed": {"Tauc gap, between like materials": "an error in a change of 29%, against a bar of 9% and 24% for predicting no change"}}, "atoms_in_the_cell": {"Ge": 34, "Se": 24, "Te": 42}, "density_g_per_cm3": 4.987, "youngs_modulus_gpa": 17.681, "mean_coordination": 2.72, "mean_bond_length_angstrom": 2.566, "formation_energy_ev_per_atom": -0.036, "bulk_modulus_gpa": 14.981, "shear_modulus_gpa": 6.783, "failures": [], "structure_from_the_learned_potential": {"cubic_cell_side_angstrom": 14.734, "positions_angstrom": {"Ge": [[3.142, 8.197, 5.838], [9.191, 7.536, 5.99], [14.635, 6.993, 7.918], [12.001, 3.866, 9.998], [10.924, 9.281, 8.791], [5.633, 8.934, 13.032], [0.928, 3.003, 3.399], [7.173, 13.963, 4.963], [0.132, 13.34, 1.653], [12.634, 0.981, 4.108], [9.977, 9.099, 3.338], [2.042, 10.576, 3.14], [14.555, 4.127, 10.365], [9.402, 9.498, 12.57], [8.976, 11.879, 6.02], [11.746, 1.079, 7.904], [5.159, 1.609, 6.602], [3.161, 11.006, 11.51], [7.447, 2.614, 13.806], [6.946, 11.595, 0.248], [13.244, 10.288, 2.057], [1.107, 14.429, 10.286], [6.182, 2.043, 2.519], [13.607, 3.841, 6.208], [8.523, 14.125, 9.115], [6.286, 3.289, 10.401], [14.7, 10.99, 9.316], [12.103, 4.868, 12.896], [13.287, 1.486, 0.103], [11.114, 7.523, 0.491], [5.064, 14.301, 9.883], [6.862, 14.618, 1.184], [6.029, 5.338, 6.822], [9.918, 2.094, 1.579]], "Se": [[9.004, 8.065, 1.446], [5.711, 9.628, 0.591], [5.573, 13.406, 14.259], [7.643, 12.609, 2.323], [10.783, 5.198, 0.082], [7.547, 3.742, 1.14], [13.883, 11.468, 0.158], [14.528, 10.906, 3.955], [0.76, 8.494, 6.311], [11.188, 7.533, 4.677], [11.198, 5.918, 10.933], [11.558, 8.749, 13.256], [8.977, 11.544, 13.725], [4.594, 3.785, 5.735], [7.351, 4.758, 8.665], [12.671, 5.774, 7.29], [0.591, 0.275, 14.617], [10.204, 10.678, 10.597], [7.136, 14.517, 11.034], [0.941, 4.502, 5.272], [13.991, 1.988, 7.728], [5.547, 10.781, 11.539], [9.358, 7.517, 8.376], [11.073, 11.103, 2.744]], "Te": [[4.773, 7.482, 7.753], [3.324, 7.747, 12.719], [3.888, 1.714, 8.892], [2.78, 12.598, 1.787], [11.785, 3.433, 4.395], [2.357, 9.992, 9.27], [3.63, 10.661, 5.186], [0.466, 0.597, 4.241], [7.716, 11.62, 8.468], [3.678, 6.716, 3.784], [4.494, 0.033, 4.645], [14.273, 12.458, 7.222], [4.953, 1.89, 13.481], [7.865, 9.62, 4.922], [14.564, 5.704, 12.594], [11.115, 14.103, 9.825], [4.503, 4.649, 13.668], [8.389, 4.016, 11.937], [1.653, 5.468, 9.008], [1.117, 2.072, 11.458], [10.231, 3.163, 8.222], [7.752, 1.023, 7.104], [1.617, 4.233, 0.071], [11.396, 10.783, 6.796], [11.312, 14.321, 5.819], [14.176, 12.647, 11.303], [3.171, 3.024, 2.159], [13.34, 7.681, 1.81], [13.397, 8.646, 9.769], [7.722, 7.52, 12.354], [1.827, 13.958, 7.795], [8.454, 1.445, 3.822], [13.927, 3.821, 1.597], [3.212, 13.693, 11.746], [7.826, 5.606, 4.972], [4.552, 5.27, 10.988], [2.138, 8.164, 2.02], [1.907, 10.017, 13.558], [11.897, 2.359, 12.214], [11.845, 14.648, 1.901], [8.962, 0.503, 14.306], [5.112, 12.576, 7.931]]}}, "structure_relaxed_by_dft": {"cubic_cell_side_angstrom": 14.794, "positions_angstrom": {"Ge": [[3.159, 8.286, 5.771], [9.235, 7.474, 6.101], [14.749, 6.973, 7.895], [12.036, 3.811, 10.103], [11.063, 9.181, 8.848], [5.596, 9.028, 12.982], [0.945, 2.919, 3.48], [7.165, 14.152, 5.299], [14.792, 13.388, 1.615], [12.677, 0.875, 4.142], [9.906, 9.091, 3.403], [1.959, 10.739, 3.118], [14.626, 4.144, 10.462], [9.399, 9.461, 12.577], [9.052, 11.826, 6.145], [11.792, 1.069, 7.991], [5.128, 1.979, 6.332], [3.294, 11.234, 11.406], [7.581, 2.523, 13.821], [6.975, 11.624, 0.205], [13.168, 10.358, 2.161], [1.155, 14.559, 10.314], [6.328, 2.023, 2.466], [13.637, 3.815, 6.271], [8.797, 14.315, 8.964], [6.091, 3.3, 10.566], [0.028, 11.024, 9.413], [12.174, 4.854, 13.005], [13.213, 1.441, 0.154], [11.051, 7.525, 0.528], [5.256, 14.516, 9.63], [6.919, 14.608, 1.175], [5.942, 5.434, 6.858], [10.046, 1.987, 1.565]], "Se": [[8.941, 8.066, 1.486], [5.696, 9.68, 0.496], [5.613, 13.442, 14.278], [7.658, 12.567, 2.291], [10.834, 5.18, 0.13], [7.755, 3.682, 1.083], [13.82, 11.414, 0.208], [14.515, 11.009, 4.013], [0.776, 8.488, 6.273], [11.186, 7.531, 4.705], [11.259, 5.884, 11.026], [11.529, 8.725, 13.346], [8.908, 11.566, 13.57], [4.395, 4.159, 5.584], [7.149, 4.631, 8.695], [12.738, 5.759, 7.373], [0.395, 0.172, 14.529], [10.338, 10.605, 10.623], [7.264, 14.745, 10.865], [0.986, 4.339, 5.425], [14.025, 1.957, 7.774], [5.656, 10.891, 11.493], [9.456, 7.43, 8.487], [10.983, 11.132, 2.867]], "Te": [[4.85, 7.686, 7.674], [3.248, 7.934, 12.691], [3.881, 1.782, 8.664], [2.674, 12.771, 1.763], [11.861, 3.356, 4.427], [2.468, 10.16, 9.199], [3.51, 10.794, 5.191], [0.46, 0.494, 4.24], [7.927, 11.624, 8.67], [3.786, 7.005, 3.595], [4.591, 0.135, 4.579], [14.223, 12.578, 7.413], [5.033, 1.888, 13.62], [7.857, 9.537, 5.059], [14.64, 5.698, 12.733], [11.335, 14.3, 10.025], [4.685, 4.61, 13.966], [8.394, 3.896, 11.864], [1.665, 5.468, 9.081], [1.203, 2.148, 11.529], [10.298, 3.192, 8.225], [7.516, 1.359, 7.171], [1.686, 4.17, 0.126], [11.47, 10.718, 6.877], [11.275, 14.384, 5.902], [14.549, 12.616, 11.503], [3.188, 2.876, 2.226], [13.208, 7.746, 1.96], [13.551, 8.591, 9.795], [7.657, 7.549, 12.329], [1.761, 14.004, 7.802], [8.582, 1.357, 3.795], [14.036, 3.744, 1.662], [3.426, 13.9, 11.572], [7.882, 5.524, 5.127], [4.449, 5.358, 11.321], [1.917, 8.267, 2.068], [2.044, 10.34, 13.474], [11.97, 2.316, 12.334], [11.848, 14.543, 1.941], [9.066, 0.402, 14.374], [5.389, 12.587, 7.869]]}}, "run_times": ["melt and quench on a learned NEP in LAMMPS, and an anneal on PET-MAD-S 1.6, 6 runs (100 atoms): 987 to 1,031 s each on 4 vCPUs (AMD EPYC).", "r²SCAN+rVV10 relaxation in VASP, 6 runs (100 atoms): 349 to 2,141 s each on 16 vCPUs (AMD EPYC, Intel Xeon).", "r²SCAN response to a field in VASP, 4 runs (100 atoms): 1,348 to 3,605 s each on 16 vCPUs (AMD EPYC, Intel Xeon).", "r²SCAN+rVV10 force constants in VASP, 4 runs (100 atoms): 563 to 855 s each on 16 vCPUs (AMD EPYC, Intel Xeon).", "r²SCAN+rVV10 elastic constants in VASP, 6 runs (100 atoms): 891 to 2,191 s each on 16 vCPUs (AMD EPYC, Intel Xeon).", "HSE06 levels in VASP, 4 runs (100 atoms): 228 to 300 s each on 16 vCPUs (AMD EPYC).", "r²SCAN optical spectrum in VASP, 4 runs (100 atoms): 337 to 842 s each on 16 vCPUs (AMD EPYC, Intel Xeon)."]}